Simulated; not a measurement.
{"formula": "Ba2MgAs2", "space_group": "Cmc2_1", "property": "point defect", "of": {"defect": "Pr on Ba's site", "site": ["Ba", "4a", 0, 0.0422, 0]}, "method": {"name": "r²SCAN+rVV10 supercell at one k-point, searched from several starting structures in PBEsol, corrected for its size, and set against HSE06's band edges, with the 4f electrons of Pr held in the core, as many as Pr³⁺ has", "program": "VASP 6.6.1, with our DFT code for the band edges and the permittivity, and pydefect 0.10.1 for the correction", "known_error": "This sort of defect wasn't checked systematically, but donors' levels deeper than 0.1 eV were 0.4 eV from measured ones on average, and anion vacancies' 0.6 eV; any level at which the 4f shell of Pr gains or loses an electron is missing, and so is any charge that needs one; formation energies were 0.5 eV off for Schottky and Frenkel pairs, nearly all in halides, and a like calculation of neutral oxygen vacancies was 0.8 eV off."}, "notes": ["Charges from +1 to −1 were calculated, in a supercell of 50 atoms whose images lie 12.1 Å apart. There, at one mean-value k-point, away from Γ, VASP relaxed eleven defect structures with PBEsol, and then, with r²SCAN+rVV10, the best at each charge that the defect held. A relaxation stops, often at its first step in the second functional, once it is predicted to gain under 4 meV more in the first or 8 meV in the second, and that gain is counted. One that runs out of steps may have up to 50 meV left. The size correction (after Kumagai and Oba) uses a static permittivity of 15.2 to 15.7 by axis. Of two sites it is on the one that is lowest at a charge of +1, by 0.54 eV in PBEsol. Its other charges were started only there, and on another site its levels may differ.", "Only the nearest neighbours are listed, so longer bonds may be left out.", "The remaining notes are on the crystal's structure and ground state.", "The gap in r²SCAN+rVV10 is typically 20 to 30% too narrow, by our tests."], "caution": "Some of these results are doubtful; see the notes after them.", "structure": {"cell": {"a": 4.58, "b": 17.3, "c": 8.138}, "sites": [["Ba", "4a", 0, 0.0422, 0], ["Ba", "4a", 0, 0.2037, 0.3275], ["Mg", "4a", 0, 0.4072, 0.1411], ["As", "4a", 0, 0.168, 0.7135], ["As", "4a", 0, 0.4437, 0.8031]], "relaxed_in": "r²SCAN+rVV10", "starting_structure": "a calculated one from the Open Quantum Materials Database"}, "values": {"host_band_gap_eV": 1.46, "stable_charges": [1, 0], "transition_levels": [{"charges": "+1/0", "above_valence_band_eV": 1.44, "below_conduction_band_eV": 0.02, "kind": "shallow donor"}], "formation_energy_with_fermi_level_at_valence_band_top_eV": {"+1": -0.8, "0": 0.63}, "formation_energy_with_fermi_level_in_mid_gap_eV": -0.07, "growth_for_these_energies": {"favours_the_defect": "most", "chemical_potentials_from_elements_at_0_K_eV": {"Pr": -0.97, "Ba": -0.6}, "in_equilibrium_with": ["solid BaMg₂As₂ from the Materials Project", "solid PrAs from the Materials Project", "solid Ba₂Mg₁₇ from the Materials Project"]}}, "ground_state": {"method": "r²SCAN+rVV10", "program": "our DFT code", "energy_above_hull_meV_per_atom": 0, "magnetic_order": "none"}, "notes_on_the_results": {"notes": ["Aligned by the mean electrostatic potential, HSE06's valence-band top lies 0.23 eV below r²SCAN+rVV10's, and its conduction-band bottom 0.12 eV above r²SCAN+rVV10's, whose gap is 1.11 eV with the supercell's settings. Unless it is said below, a deep level stays put while those edges move, so its depth changes by that edge's shift.", "The level (+1/0) is shallow: no deeper state of its electron was found by a search that began in PBEsol, and a hydrogen-like model with a calculated band mass of 0.42 free-electron masses binds it by roughly 0.024 eV.", "At a charge of +1, it has 5 As at 2.97 to 3.29 Å, 4 Mg at 3.39 to 3.76 Å and 1 Ba at 3.96 Å, where Ba had 5 As at 3.19 to 3.37 Å, 4 Mg at 3.47 to 3.81 Å and 1 Ba at 3.86 Å.", "The 4f electrons of Pr are held in the core, so any band edge, level or trapping that they would bring is left out. At a charge of −1 the extra electrons spread widely from each of the search's usual starting structures that settled in PBEsol, whose conduction band lies too low. So four distorted starting structures were relaxed again at a k-point where that band lies 0.14 eV higher. None gave a settled structure with those electrons localised in the gap. A DX centre isn't ruled out.", "With the Fermi level less than 0.80 eV above the valence-band top its energy is below zero, so it would form until it had pushed the Fermi level back.", "Another form of this crystal is 2 meV per atom lower, so this one may be unstable to a distortion that this supercell can't hold."]}, "run_times": {"this_property": ["Our DFT code, r²SCAN single point, 2 runs (10 atoms): 12 s (36 k-points) and 25 s (144 k-points) on 4 vCPUs (AMD EPYC).", "Our DFT code, r²SCAN single point with band energies, 2 runs (10 atoms, 36 k-points): 18 s (bands at 17 k-points) and 36 s (bands at 62 k-points) on 4 vCPUs (AMD EPYC).", "Our DFT code, HSE06 single point with band energies (10 atoms, 48 k-points, bands at 2 k-points): 2.8 min on 16 vCPUs (AMD EPYC).", "Our DFT code, r²SCAN single point with band energies (10 atoms, 80 k-points, bands at 4 k-points): 18 s on 4 vCPUs (AMD EPYC).", "Our DFT code, r²SCAN DFPT Γ-point phonons, permittivity and Born charges with their ground state (10 atoms, 80 k-points, further k-points of its own for the field's response): 79 s on 16 vCPUs (AMD EPYC).", "pydefect, finite-size charge corrections, 10 runs: 2 to 3 s each on 4 vCPUs, summing to 23 s.", "Its runs, timed or not, include those on the perfect crystal, and any on an element, but not those behind its hull of competing phases."]}}